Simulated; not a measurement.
{"formula": "AlVAsO6", "space_group": "P4_2nm", "property": "Bader charges", "method": {"name": "r²SCAN+U (U = 1 eV on V), with Bader's analysis of the density", "program": "our DFT code", "known_error": "In our tests on over 100 crystals, our DFT code's and VASP's mean charges of an element differed by 0.01 e in the median, and by about 0.3 e at most, in perchlorates, where our DFT code's match a calculation with all the electrons."}, "notes": ["A Bader charge is not an oxidation state: in a salt it's usually smaller, and in an alloy it also counts how the atoms share the space.", "Our own script averages the atoms' charges, and gives any maximum of the density on a bond between two like atoms of a non-metal or metalloid to those atoms.", "The remaining notes are on the crystal's structure and ground state.", "r²SCAN+U can choose the wrong magnetic order, or give one to a crystal that really has none.", "A U can give moments to a compound with one d electron that really has none, as it does the metal SrVO₃, and VO₂, whose ions really pair."], "structure": {"cell": {"a": 4.384, "c": 8.632}, "sites": [["Al", "2a", 0, 0, 0], ["V", "2a", 0, 0, 0.3319], ["As", "2a", 0, 0, 0.665], ["O", "4c", 0.1916, 0.1916, 0.8274], ["O", "4c", 0.1938, 0.1938, 0.5048], ["O", "4c", 0.2029, 0.2029, 0.1622]], "relaxed_in": "r²SCAN+U (U = 1 eV on V)", "starting_structure": "a calculated one from the Alexandria database"}, "values": {"mean_charges_e": {"Al": 2.6, "V": 2.26, "As": 2.91, "O": -1.3}, "mean_basin_volumes_Å3": {"Al": 3.2, "V": 6.7, "As": 5.8, "O": 11.2}}, "ground_state": {"method": "r²SCAN+U", "program": "our DFT code", "energy_above_hull_meV_per_atom": 0, "magnetic_order": "antiferromagnetic"}, "run_times": {"this_property": ["Our DFT code, r²SCAN+U single point with Bader charges (18 atoms, 216 k-points, spin-polarised): 32 s on 16 vCPUs (AMD EPYC)."]}}